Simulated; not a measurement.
{"formula": "CsTmZnTe3", "space_group": "Cmcm", "property": "self-trapping of a carrier as a small polaron", "of": {"carrier": "electron"}, "method": {"name": "r²SCAN+rVV10 supercell at one k-point, searched from several distortions in PBEsol, with the carrier's self-interaction avoided by taking its energy from an orbital of the distorted, neutral cell and its forces from a run with a twentieth of it", "program": "VASP 6.6.1, with our DFT code for the permittivities", "known_error": "In 34 cases in oxides and halides, of which only three were free holes, it agreed with measurement on whether a carrier traps itself."}, "notes": ["A starting distortion around a single atom was calculated for Tm, and for no other element. The 4f shell of Tm is frozen, so the electron can't go into it here. If it does in the real crystal, it is trapped more deeply.", "Only a few of the crystal's bonds and sites were distorted, so a trap elsewhere isn't ruled out.", "The values leave out spin–orbit coupling.", "The remaining notes are on the crystal's structure and ground state.", "Tm is calculated as trivalent, with its 4f electrons held in the core, so their moment and levels are left out. Its PAW file is pslibrary's, regenerated with an added f projector that was set by agreement with VASP.", "Tm's empty 4f level may really lie below the conduction band, and narrow the gap.", "The gap in r²SCAN+rVV10 is typically 20 to 30% too narrow, by our tests.", "With spin–orbit coupling a gap in r²SCAN+rVV10 is usually too narrow, so it needn't be nearer the real one than the gap without.", "The ground state's values with spin–orbit coupling are our DFT code's without it, plus the changes that VASP finds in r²SCAN, since our DFT code can't add it with our PAW files that hold 4f electrons in the core."], "caution": "The crystal's structure or ground state is in some doubt; see the notes after the results.", "values": {"trapping_energy_eV": 0.0}, "structure": {"cell": {"a": 4.346, "b": 16.742, "c": 11.509}, "sites": [["Cs", "4c", 0, 0.2549, 0.25], ["Tm", "4a", 0, 0, 0], ["Zn", "4c", 0, 0.5401, 0.25], ["Te", "4c", 0, 0.9419, 0.25], ["Te", "8f", 0, 0.3784, 0.5547]], "relaxed_in": "r²SCAN+rVV10", "starting_structure": "a measured one from the Crystallography Open Database"}, "ground_state": {"method": "r²SCAN+rVV10", "program": "our DFT code", "energy_above_hull_meV_per_atom": 0, "magnetic_order_without_4f_moments": "none"}, "notes_on_the_results": {"notes": ["The supercell has 48 atoms, and its images lie 10.6 Å apart. In that cell, at one mean-value k-point, away from Γ, VASP relaxed one starting distortion with PBEsol, in which it never bound the electron, and then that one with r²SCAN+rVV10. In r²SCAN+rVV10, at that k-point, the undistorted cell's lowest empty orbital is 67% on Tm, 16% on Te and 15% on Zn, counting only what lies within spheres about the atoms, which would miss much of it if it is s-like.", "No self-trapped electron was found. From the likeliest starting structure it spread too far to count as localised in both functionals, even when the forces that it exerts on the atoms were artificially increased. So the trapping energy is given as 0. A large polaron, wider than the cell, isn't ruled out.", "The remaining notes are on the crystal's structure and ground state.", "The ground state's band edges weren't searched for again with spin–orbit coupling, so its gap with that may be too wide."]}, "run_times": {"this_property": ["Our DFT code, r²SCAN single point, 2 runs (12 atoms): 7 s (24 k-points) and 13 s (120 k-points) on 4 vCPUs (AMD EPYC).", "Our DFT code, r²SCAN single point with band energies (12 atoms, 24 k-points, bands at 49 k-points): 9 s on 16 vCPUs (Intel Xeon).", "Our DFT code, r²SCAN single point with band energies (12 atoms, 24 k-points, bands at 8 k-points): 7 s on 4 vCPUs (AMD EPYC).", "Our DFT code, r²SCAN DFPT Γ-point phonons, permittivity and Born charges with their ground state (12 atoms, 48 k-points, 768-point k-mesh for the field's response in a reduced basis): 4.2 min on one H100 GPU."]}}